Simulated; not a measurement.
{"formula": "ZnGa2S4", "space_group": "I-4", "property": "point defect", "of": {"defect": "Si on Ga's site", "site": ["Ga", "2c", 0, 0.5, 0.25]}, "method": {"name": "DD-RSH-CAM supercell at one k-point, with the atoms held where r²SCAN left them after a search in PBEsol, and corrected for its size", "program": "VASP 6.6.1, with our DFT code for the band gap and the permittivities, and pydefect 0.10.1 for the correction", "known_error": "Seventeen donors' levels were 0.19 eV from measured ones on average, but the six deeper than 0.1 eV were 0.4 off and the worst 1.7."}, "notes": ["Charges from +1 to −1 were calculated, in a supercell of 56 atoms whose images lie 10.6 Å apart. There, at one mean-value k-point, away from Γ, VASP relaxed nine defect structures with PBEsol, and then, with r²SCAN, the best at each charge that the defect held. A relaxation stops, often at its first step in the second functional, once it is predicted to gain under 4 meV more in the first or 8 meV in the second, and that gain is counted. One that runs out of steps may have up to 50 meV left. The size correction (after Kumagai and Oba) uses a static permittivity of 8.4 to 8.9 by axis. Of two sites it is on the one that is lowest at a charge of +1, by 0.05 eV in PBEsol. Its other charges were started only there, and on another site its levels may differ.", "VASP then ran DD-RSH-CAM on four of the defect's structures and on the perfect cell, with the atoms held. Those are the states that were stable in r²SCAN or might become so, and the hybrid hasn't tested any other charge. The valence-band top is the perfect cell's highest level, moved by r²SCAN's step from its k-point to the true top, and the gap of 4.2 eV is DD-RSH-CAM's by our DFT code. DD-RSH-CAM's share of exact exchange falls from 100% at short range to 18% at long range, which is the inverse of the crystal's electronic permittivity, and is half way between at 0.4 Å.", "Only the nearest neighbours are listed, so longer bonds may be left out.", "The remaining notes are on the crystal's structure and ground state.", "The gap in r²SCAN is typically 20 to 30% too narrow, by our tests."], "caution": "Some of these results are doubtful; see the notes after them.", "values": {"host_band_gap_eV": 4.16, "stable_charges": null, "transition_levels": [{"charges": "+1/-1", "above_valence_band_eV": null, "below_conduction_band_eV": null}]}, "structure": {"cell": {"a": 5.311, "c": 10.399}, "sites": [["Zn", "2a", 0, 0, 0], ["Ga", "2b", 0, 0, 0.5], ["Ga", "2c", 0, 0.5, 0.25], ["S", "8g", 0.241, 0.2503, 0.6301]], "relaxed_in": "r²SCAN", "starting_structure": "a calculated one from the Materials Project"}, "ground_state": {"method": "r²SCAN", "program": "our DFT code", "energy_above_hull_meV_per_atom": 0, "magnetic_order": "none"}, "notes_on_the_results": {"notes": ["As the Fermi level rises through the gap, the defect's charge seems to go from +1 to −1. (+1/−1) isn't settled: at a charge of 0, the study in r²SCAN, with self-interaction taken out, traps its electron, and the hybrid binds it less than that study does, and by under 0.6 eV if at all, on a structure from that study. Whatever that state's energy, the charges +1 and −1 cross 3.85 eV above the valence-band top and 0.30 eV below the conduction-band bottom, so the donor level is at least that deep. The charge of −1 may not be stable at all, since the state at a charge of 0 may lie lower.", "Counting from the valence-band top, the study from r²SCAN's energies, in HSE06's gap of 3.5 eV, has (+1/0) at 3.16 eV. That puts (+1/0) 0.38 eV below HSE06's conduction-band bottom. That study's energy at a charge of 0 isn't plain r²SCAN's, whose self-interaction tends to spread a carrier. The trapped electron's energy is taken from its orbital, as calculated in the same structure without that carrier. Not all of that study's levels are settled.", "At a charge of +1, it has 4 S at 2.15 Å, where Ga had 4 S at 2.28 Å. At a charge of −1, it has 4 S at 2.38 to 2.51 Å, where Ga had 4 S at 2.28 Å, and lies 0.5 Å off the site.", "With self-interaction taken out, the study in r²SCAN traps an electron 0.38 eV from the conduction-band bottom, at a charge of 0. Methods can differ by half an eV or more on such a carrier, even on one structure.", "These further numbers aren't settled. A state at a charge of 0 isn't counted, since a carrier is bound less than in r²SCAN with its self-interaction taken out. If it is counted, then by DD-RSH-CAM's own states, at +1, 0 and −1, the metastable (+1/0) lies 0.17 eV below the conduction-band bottom.", "No starting structure put a second electron into the first one's distortion, so a state with two may lie lower than any here, which would deepen its level or add one."]}, "run_times": {"this_property": ["Our DFT code, r²SCAN DFPT permittivity and Born charges with their ground state (7 atoms, 5×5×5 k-mesh, further k-points of its own for the field's response): 11 s on 16 vCPUs (AMD EPYC).", "Our DFT code, RPA@r²SCAN dielectric matrix at one q-point with its ground state (7 atoms, 4 k-points, 1,316 empty bands, 150 eV screening cutoff): 50 s on 16 vCPUs (Intel Xeon).", "Our DFT code, DD-RSH-CAM single point (7 atoms, 75 k-points): 25 s on 16 vCPUs (Intel Xeon).", "Our DFT code, DD-RSH-CAM's screened stand-in single point with band energies (7 atoms, 75 k-points, bands at 3 k-points): 61 s on 16 vCPUs (AMD EPYC).", "Our DFT code, r²SCAN single point (7 atoms, 75 k-points): 6 s on 4 vCPUs (AMD EPYC).", "Our DFT code, HSE06 single point with band energies (7 atoms, 75 k-points, bands at 3 k-points): 35 s on 16 vCPUs (AMD EPYC).", "Our DFT code, r²SCAN single point with band energies (7 atoms, 128 k-points, bands at 4 k-points): 7 s on 4 vCPUs (AMD EPYC).", "Our DFT code, r²SCAN DFPT Γ-point phonons, permittivity and Born charges with their ground state (7 atoms, 5×5×5 k-mesh, further k-points of its own for the field's response): 15 s on 16 vCPUs (AMD EPYC).", "pydefect, finite-size charge corrections, 16 runs: 2 to 5 s each on 4 vCPUs, summing to 47 s.", "Its runs, timed or not, include those on the perfect crystal, and the semilocal search for the defect's structures."]}}